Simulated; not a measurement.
{"formula": "BaMg2Ag4Zn", "space_group": "R-3m", "property": "electric field gradients and quadrupole couplings", "method": {"name": "r²SCAN", "program": "dft", "known_error": "In our tests on 74 crystals, 83 quadrupole couplings of various elements lay typically 10% from the measured ones, and within 25% four times in five, though small ones can be far off."}, "notes": ["The gradients are for atoms at rest. Vzz is the tensor's principal value of largest size. A coupling is the size of eQVzz/h, for the isotope's tabulated quadrupole moment Q (Stone, IAEA, INDC(NDS)-0833, 2021). A site's number counts its element's sites in the structure's order."], "caution": "Some of these results are doubtful; see the notes after them.", "values": {"sites": {"Ba": {"Vzz_1e21_V_per_m2": -7.15, "asymmetry": 0.0, "isotope": "137Ba", "quadrupole_coupling_size_MHz": 40.8, "highest_NQR_line_MHz": 20.4}, "Mg": {"Vzz_1e21_V_per_m2": 1.18, "asymmetry": 0.0, "isotope": "25Mg", "quadrupole_coupling_size_MHz": 5.7, "highest_NQR_line_MHz": 1.71}, "Ag1": {"Vzz_1e21_V_per_m2": 4.01, "asymmetry": 0.0}, "Ag2": {"Vzz_1e21_V_per_m2": 1.93, "asymmetry": 0.0}, "Zn": {"Vzz_1e21_V_per_m2": 0.71, "asymmetry": 0.0, "Vzz_axis": "along c (towards a neighbouring Ag)", "isotope": "67Zn", "quadrupole_coupling_size_MHz": 2.1, "highest_NQR_line_MHz": 0.63}}}, "structure": {"cell": {"a": 4.642, "c": 29.163}, "sites": [["Ba", "3a", 0, 0, 0], ["Mg", "6c", 0, 0, 0.2302], ["Ag", "6c", 0, 0, 0.1329], ["Ag", "6c", 0, 0, 0.4116], ["Zn", "3b", 0, 0, 0.5]], "relaxed_in": "r²SCAN", "starting_structure": "a calculated one from the Alexandria database"}, "ground_state": {"method": "r²SCAN", "program": "dft", "energy_above_hull_meV_per_atom": 105, "magnetic_order": "none"}, "notes_on_the_results": {"notes": ["At Ba, Mg, Ag1 and Ag2, a coarser mesh of k-points may change the gradient by up to a quarter, or by 0.04 × 10²¹ V/m² where it is small."]}, "run_times": {"this_property": ["r²SCAN single point with electric field gradients, 2 runs (8 atoms): 13 s (1,323 k-points) and 22 s (2,700 k-points) on 16 vCPUs (AMD EPYC)."]}}